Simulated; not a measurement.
{"formula": "C10H2F6", "space_group": "P2_1/c", "property": "Bader charges", "method": {"name": "r²SCAN+rVV10, with Bader's analysis of the density", "program": "our DFT code", "known_error": "In our tests on over 100 crystals, our DFT code's and VASP's mean charges of an element differed by 0.01 e in the median, and by about 0.3 e at most, in perchlorates, where our DFT code's match a calculation with all the electrons."}, "notes": ["Sites are numbered by element in the order of the structure's list, and are given only where an element's atoms differ by 0.05 e or more.", "A Bader charge is not an oxidation state: in a salt it's usually smaller, and in an alloy it also counts how the atoms share the space.", "Our own script averages the atoms' charges, and gives any maximum of the density on a bond between two like atoms of a non-metal or metalloid to those atoms.", "The remaining notes are on the crystal's structure and ground state.", "In a crystal of molecules, the gap in r²SCAN+rVV10 was typically 35 to 45% narrower than by G₀W₀ in our tests."], "values": {"mean_charges_e": {"C": 0.37, "H": 0.15, "F": -0.67}, "charges_of_unlike_sites_e": {"C1": 0.6, "C2": 0.08, "C3": 0.6, "C4": 0.06, "C5": 0.52, "C6": 0.55, "C7": 0.06, "C8": 0.07, "C9": 0.6, "C10": 0.6}, "mean_basin_volumes_Å3": {"C": 8.7, "H": 5.8, "F": 14.9}}, "structure": {"cell": {"a": 7.642, "b": 13.367, "c": 7.687, "beta": 105.3}, "sites": [["C", "4e", 0.007, 0.1703, 0.341], ["C", "4e", 0.0245, 0.1506, 0.885], ["C", "4e", 0.0611, 0.7356, 0.7041], ["C", "4e", 0.167, 0.1558, 0.4806], ["C", "4e", 0.1802, 0.1633, 0.0193], ["C", "4e", 0.2444, 0.0613, 0.5352], ["C", "4e", 0.2575, 0.2421, 0.5747], ["C", "4e", 0.3947, 0.0482, 0.6761], ["C", "4e", 0.4141, 0.2273, 0.7177], ["C", "4e", 0.4777, 0.1329, 0.7678], ["H", "4e", 0.0318, 0.577, 0.6513], ["H", "4e", 0.4474, 0.5257, 0.2165], ["F", "4e", 0.0803, 0.5926, 0.2528], ["F", "4e", 0.1675, 0.5203, 0.9451], ["F", "4e", 0.2112, 0.725, 0.8385], ["F", "4e", 0.2608, 0.0811, 0.1054], ["F", "4e", 0.3778, 0.6221, 0.5914], ["F", "4e", 0.5032, 0.1949, 0.3102]], "relaxed_in": "r²SCAN+rVV10", "starting_structure": "a measured one from the Crystallography Open Database"}, "ground_state": {"method": "r²SCAN+rVV10", "program": "our DFT code", "energy_above_hull_meV_per_atom": 301, "magnetic_order": "none"}, "notes_on_the_results": {"notes": ["The remaining notes are on the crystal's structure and ground state.", "Its volume ends 6% smaller than in the measured structure from which it began. The calculation leaves out thermal and zero-point expansion."]}, "run_times": {"this_property": ["Our DFT code, r²SCAN+rVV10 single point with Bader charges (72 atoms, 48 k-points): 80 s on 16 vCPUs (Intel Xeon)."]}}